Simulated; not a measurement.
{"formula": "K2NaPaSe4", "space_group": "P2/m", "property": "relaxed structure and formation energy", "method": {"name": "r²SCAN+rVV10", "program": "dft", "known_error": "On compounds of Pa to Cm in our tests, with or without rVV10, it missed over 50 measured formation enthalpies by 0.07 to 0.08 eV per atom and 147 volumes by 2.2% on average. Its competing phases and elements may have used any of our builds. Put on one zero, their energies agreed within 0.13 meV per atom in nine of ten, but about one magnetic run in fifty ended in another state."}, "notes": ["A learned potential took the relaxation's first steps, and DFT finished it. No distortion of lower symmetry was looked for, except any that an order of spins or orbitals brings, so the crystal may be unstable against one.", "The values with spin–orbit coupling rest on a further run, with no atom moved. All the others leave it out. With Pa to Cm we haven't tested the coupling's effect on the formation energy against measurement, and it can differ much between functionals and between programs.", "The hull is built from a list of measured and predicted phases of these elements, in the same method. Most of those were relaxed by a learned potential and then loosely by DFT, which in a few left the potential's cell as it was.", "In our tests the cohesive energies of Th to Cm missed by up to 1 eV per atom.", "A label such as K1 counts that element's sites, in the structure's order.", "The formation energy is relative to bcc K, bcc Na, tetragonal Pa and trigonal Se.", "Our list of phases has no other structure of this formula, so none was compared.", "Few compounds of Pa have been made, so a missing competing phase is likelier than usual.", "Protactinium has no stable isotope, so this crystal is radioactive.", "The gap in r²SCAN+rVV10 is typically 20 to 30% too narrow, by our tests.", "With spin–orbit coupling a gap in r²SCAN+rVV10 is usually too narrow, so it needn't be nearer the real one than the gap without."], "values": {"formation_energy_eV_per_atom": -1.565, "energy_above_hull_meV_per_atom": 19, "cohesive_energy_eV_per_atom": 4.15, "band_gap_eV": 1.46, "gap_is_direct": false, "least_direct_gap_eV": 1.58, "density_g_per_cm3": 4.61, "volume_Å3_per_atom": 29.19, "magnetic_order": "none", "formation_energy_with_spin_orbit_eV_per_atom": -1.573, "band_gap_with_spin_orbit_eV": 1.22, "least_direct_gap_with_spin_orbit_eV": 1.38, "dimensions_of_bonding": 3, "is_polar": false, "nearest_neighbours_Å": {"Pa–Se": 2.69, "Na–Se": 2.96, "K–Se": 3.19}, "neighbours": {"K1": "6 Se (4 at 3.36 and 2 at 3.42 Å) [KSe₆ octahedron, angles 79 to 101°]", "K2": "6 Se (2 at 3.19 and 4 at 3.23 Å) [KSe₆ octahedron, angles 76 to 104°]", "Na": "6 Se (2 at 2.96 and 4 at 3.01 Å) [NaSe₆ octahedron, angles 82 to 98°]", "Pa": "6 Se (2 at 2.69 and 4 at 2.86 Å) [PaSe₆ octahedron, angles 83 to 97°]", "Se1": "1 Pa at 2.69 Å, 2 Na at 3.01 Å and 3 K (2 at 3.23 and 1 at 3.42 Å)", "Se2": "2 Pa at 2.86 Å, 1 Na at 2.96 Å and 3 K (1 at 3.19 and 2 at 3.36 Å)"}, "lowest_mixture_of_other_formulas": [{"formula": "K3PaSe4", "space_group": "P2/c", "share_of_atoms": 0.667, "formation_energy_eV_per_atom": -1.612, "structure_is_by_analogy": true}, {"formula": "Na3PaSe4", "space_group": "P2/c", "share_of_atoms": 0.333, "formation_energy_eV_per_atom": -1.528, "structure_is_by_analogy": true}], "energy_above_that_mixture_meV_per_atom": 19}, "structure": {"cell": {"a": 7.297, "b": 4.289, "c": 7.83, "beta": 107.63}, "sites": [["K", "1a", 0, 0, 0], ["K", "1e", 0.5, 0.5, 0], ["Na", "1f", 0, 0.5, 0.5], ["Pa", "1g", 0.5, 0, 0.5], ["Se", "2m", 0.2654, 0, 0.7072], ["Se", "2n", 0.281, 0.5, 0.2958]], "relaxed_in": "r²SCAN+rVV10", "before_relaxation": {"source": "a calculated one from the Alexandria database", "space_group": "P2/m", "cell": {"a": 7.446, "b": 4.345, "c": 7.939, "beta": 107.81}, "sites": [["K", "1a", 0, 0, 0], ["K", "1e", 0.5, 0.5, 0], ["Na", "1f", 0, 0.5, 0.5], ["Pa", "1g", 0.5, 0, 0.5], ["Se", "2m", 0.2685, 0, 0.7045], ["Se", "2n", 0.2857, 0.5, 0.2984]]}}, "notes_on_the_results": {"notes": ["Through its 6 Se, Na shares edges with 2 Na and 4 Pa. Through its 6 Se, Pa shares edges with 4 Na and 2 Pa. That count leaves out K.", "No moments survive from a start with parallel spins.", "The band gap is indirect, from a point near k = (0.37, 0, −0.44) to the zone-boundary point k = (0.5, 0.5, −0.5). The least direct gap lies at the zone-boundary point k = (0.5, 0, −0.5). Here k is in the reciprocal axes of the conventional cell."]}, "run_times": {"relaxation_and_ground_state": ["The learned potential PET-MAD, first guess at the structure, which DFT may not use (8 atoms): 10 s on 4 vCPUs (Intel Xeon).", "r²SCAN+rVV10 single point, 3 runs (8 atoms): from 13 s (32 k-points) to 36 s (168 k-points) on 4 vCPUs (Intel Xeon), summing to 69 s.", "r²SCAN+rVV10 relaxation (8 atoms, 36 k-points, 5 steps): 31 s on 4 vCPUs (Intel Xeon).", "r²SCAN+rVV10 single point with band energies (8 atoms, 36 k-points, bands at 109 k-points): 11 s on 16 vCPUs (Intel Xeon).", "r²SCAN+rVV10 single point with band energies, 2 runs (8 atoms, 36 k-points): 29 s (bands at 39 k-points) and 31 s (bands at 20 k-points) on 4 vCPUs (Intel Xeon).", "r²SCAN+rVV10+SOC single point with band energies, 2 runs (8 atoms, 32 k-points): 10 s (bands at 13 k-points) and 13 s (with a search for the band edges over many further k-points) on 16 vCPUs (Intel Xeon).", "Together these used 20 vCPU-minutes."]}}